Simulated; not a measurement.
{"formula": "Cr5CoIr6", "space_group": "Immm", "property": "orbital make-up of the electronic states", "method": {"name": "r²SCAN, with Löwdin's projections of the states", "program": "our DFT code", "known_error": "In our tests on 61 crystals, our DFT code and VASP agreed within 0.05 eV on a centre and 1 point on a share nine times in ten, but another choice of orbitals often changes a share by 10 to 60% of itself, and typically moves a centre by 0.1 eV, or by 0.3 for an early metal's d and 0.7 for a metal's p."}, "notes": ["Our DFT code projects the states on free atoms' orbitals, made orthogonal by Löwdin's method, and our own script averages over energy, so counts and shares are approximate.", "A shell's centre is the mean energy of the middle 80% of its filled states, over all its element's atoms, and its marks are the means around their 10% and 90% points. Its count includes its share of the bonds, so a formally empty shell has one too.", "Energies are from the Fermi level, and states are counted down to −12 eV, or −17 for Cr 3d. A shell may have gaps between its marks, so its centre is a mean and needn't be a level. Weight in a distant band can pull a mark far out, and the centre too.", "Densities of states are of both spins, and are converged to about 5%, except beside narrow peaks and in dips. Those at the Fermi level are averaged over about 0.1 eV, so beside a steep edge they take in its tail.", "The rest of the states lies in shells that aren't named, such as most elements' outer s, or in no orbital, as between the atoms. Most metals' empty p shells aren't projected on, so their neighbours' counts and shares take in part of that weight.", "These states are calculated without spin–orbit coupling, which would split Ir 5d.", "The remaining notes are on the crystal's structure and ground state.", "r²SCAN puts the magnetic metals Cr, Fe and Co too low in energy beside many of their compounds, so one that has been made can seem unstable, most of all where that element is among its competing phases.", "r²SCAN can give a metal moments that are too large, or that the real one lacks, and can choose the wrong order.", "r²SCAN's large moments on Cr made several metals' volumes over 5% too large in our tests."], "structure": {"cell": {"a": 3.822, "b": 7.34, "c": 11.468}, "sites": [["Cr", "2a", 0, 0, 0], ["Cr", "4i", 0, 0, 0.3311], ["Cr", "4j", 0.5, 0, 0.1625], ["Co", "2d", 0.5, 0, 0.5], ["Ir", "4h", 0, 0.2414, 0.5], ["Ir", "8l", 0, 0.2549, 0.1651]], "relaxed_in": "r²SCAN", "starting_structure": "a calculated one from the Alexandria database"}, "values": {"filled_shells": {"Cr 3d": {"electrons_per_atom": 5.0, "centre_eV": -2.11, "lower_mark_eV": -5.0, "upper_mark_eV": -0.4}, "Co 3d": {"electrons_per_atom": 7.6, "centre_eV": -2.98, "lower_mark_eV": -5.2, "upper_mark_eV": -0.7}, "Ir 5d": {"electrons_per_atom": 7.9, "centre_eV": -3.34, "lower_mark_eV": -5.6, "upper_mark_eV": -0.8}}, "states_at_the_fermi_level_per_eV_per_atom": 0.77, "mean_states_per_eV_per_atom_in_ranges_from_the_fermi_level": {"−1.5 to 0 eV": 1.28, "−0.3 to 0 eV": 1.02, "0 to 0.3 eV": 0.64, "0 to 1.5 eV": 0.69}, "shares_at_the_fermi_level_percent": {"Ir 5d": 40, "Cr 3d": 40, "Co 3d": 8, "the rest": 12}, "states_at_the_fermi_level_per_eV_per_atom_of_its_element": {"Cr 3d": 0.74, "Co 3d": 0.72, "Ir 5d": 0.62}}, "ground_state": {"method": "r²SCAN", "program": "our DFT code", "energy_above_hull_meV_per_atom": 12, "magnetic_order": "antiferromagnetic"}, "notes_on_the_results": {"notes": ["Within 1.5 eV of the Fermi level the density of states, per eV and atom and averaged over about 0.1 eV, is highest (1.63) at −0.75 eV. Within 1.5 eV of the Fermi level it is lowest (0.54) at the upper end of that range."]}, "run_times": {"this_property": ["Our DFT code, r²SCAN single point with density of states (24 atoms, 135 k-points, 918-point k-mesh for the density of states, spin-polarised): 2.2 min on 16 vCPUs (Intel Xeon)."]}}